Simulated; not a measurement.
{"formula": "CaCuSb", "space_group": "P6_3/mmc", "property": "point defect", "of": {"defect": "Te on Sb's site"}, "method": {"name": "HSE06 supercell at one k-point, with the atoms held where r²SCAN left them after a search in PBEsol, and corrected for its size", "program": "VASP 6.6.1, with our DFT code for the band gap and the permittivities, and pydefect 0.10.1 for the correction", "known_error": "Twenty donors' levels were 0.13 eV from measured ones on average, but the eight deeper than 0.1 eV were 0.3 off and the worst 1.2; those tests had no host whose gap r²SCAN closes."}, "notes": ["Charges from +1 to −1 were calculated, in a supercell of 48 atoms whose images lie 11.3 Å apart. There, at one mean-value k-point, away from Γ, VASP relaxed eight defect structures with PBEsol, and then, with r²SCAN, the best at each charge that the defect held. A relaxation stops, often at its first step in the second functional, once it is predicted to gain under 4 meV more in the first or 8 meV in the second, and that gain is counted. One that runs out of steps may have up to 50 meV left. The size correction (after Kumagai and Oba) uses a static permittivity of 18 to 24 by axis, from our DFT code's perturbation theory with r²SCAN. That functional gives this crystal next to no gap, so the permittivity is a rough one, from a coarse k-mesh that avoids the points of high symmetry, and with the response to a field in HSE06.", "A shallow level's depth isn't the hybrid's own, since the model takes its mass and permittivity from the study in r²SCAN."], "caution": "Some of these results are doubtful; see the notes after them.", "values": {"host_band_gap_eV": 0.29, "stable_charges": [1, 0], "transition_levels": [{"charges": "+1/0", "above_valence_band_eV": 0.28, "below_conduction_band_eV": 0.01, "kind": "shallow donor"}]}, "structure": {"cell": {"a": 4.432, "c": 8.241}, "sites": [["Ca", "2a", 0, 0, 0], ["Cu", "2c", "1/3", "2/3", 0.25], ["Sb", "2d", "1/3", "2/3", 0.75]], "relaxed_in": "r²SCAN", "starting_structure": "a measured one from the Crystallography Open Database"}, "ground_state": {"method": "r²SCAN", "program": "our DFT code", "energy_above_hull_meV_per_atom": 0, "magnetic_order": "none"}, "notes_on_the_results": {"notes": ["VASP then ran HSE06 on two of the defect's structures and on the perfect cell, with the atoms held. Those are the states that were stable in r²SCAN or might become so, and the hybrid hasn't tested any other charge. The valence-band top is the perfect cell's highest level, moved by r²SCAN's step from its k-point to the true top, and the gap of 0.3 eV is HSE06's by our DFT code. Spin–orbit coupling is left out, and may narrow that gap by up to a few tenths of an eV.", "As the Fermi level rises through the gap, the defect's charge goes from +1 to 0. (+1/0) is shallow: no deeper state of its electron was found, and a hydrogen-like model with a calculated band mass of 0.32 free-electron masses binds it by roughly 0.012 eV. No negative state was found to be stable in the gap.", "Counting from the valence-band top, the study from r²SCAN's energies, in the same gap, has (+1/0) shallow, about 0.012 eV from the conduction-band bottom by a hydrogen-like model.", "At a charge of +1, it has 3 Cu at 2.60 Å and 6 Ca at 3.33 to 3.36 Å, where Sb had 3 Cu at 2.56 Å and 6 Ca at 3.29 Å.", "In HSE06 some of the charge is in a band at a charge of 0, so that state is left out.", "At a charge of −1 the extra electrons spread widely from each of the search's usual starting structures that settled in PBEsol, whose conduction band lies too low. So four distorted starting structures were relaxed again at a k-point where that band lies 0.10 eV higher. None gave a settled structure with those electrons localised in the gap. A DX centre isn't ruled out.", "These further numbers aren't settled. A state at a charge of 0 isn't counted, since some of the charge is in a band. If it is counted, then by HSE06's own states, at +1 and 0, (+1/0) lies 0.08 eV inside the conduction band. The energy of so spread an electron depends on the cell. At its one k-point, the perfect crystal's lowest empty level lies 0.33 eV above the conduction-band bottom, and the electron gains up to 0.12 eV by exchange with itself.", "With so narrow a gap in r²SCAN the bands are far from parabolic, so the band mass is rough, and so is a shallow level's depth. Only the nearest neighbours are listed, so longer bonds may be left out.", "In r²SCAN the crystal's bands meet or nearly do, so its step to the valence-band top is rough.", "The remaining notes are on the crystal's structure and ground state.", "The ground state's bands, in r²SCAN, touch or overlap only slightly, and that functional can close a real gap.", "Spin–orbit coupling takes the ground state's density of states at the Fermi level from 0.02 to 0.06 per eV per atom."]}, "run_times": {"this_property": ["Our DFT code, r²SCAN single point (6 atoms, 75 k-points): 5 s on 4 vCPUs (AMD EPYC).", "Our DFT code, HSE06 single point with band energies (6 atoms, 144 k-points, bands at 1 k-point): 30 s on 16 vCPUs (AMD EPYC).", "Our DFT code, r²SCAN single point with band energies (6 atoms, 196 k-points, bands at 4 k-points): 7 s on 4 vCPUs (AMD EPYC).", "Our DFT code, r²SCAN DFPT permittivity and Born charges with their ground state, stopped by an error (6 atoms, 75 k-points): 64 s on 16 vCPUs (AMD EPYC).", "Our DFT code, HSE06 DFPT permittivity and Born charges with their ground state (6 atoms, 75 k-points): 12 min on 16 vCPUs (AMD EPYC).", "Our DFT code, r²SCAN DFPT Γ-point phonons with their ground state (6 atoms, 75 k-points): 8.6 min on 4 vCPUs (AMD EPYC).", "pydefect, finite-size charge corrections, 8 runs: 2 s each on 4 vCPUs, summing to 16 s.", "Its runs, timed or not, include those on the perfect crystal, and the semilocal search for the defect's structures."]}}